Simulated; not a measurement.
{"formula": "Zr2MnRu", "space_group": "Fm-3m", "property": "optical response and colour of a metal", "method": {"name": "r²SCAN", "program": "dft", "known_error": "In our tests on 21 metals, its reflectance near 633 nm missed the measured one by 4 percentage points in the median, but by 19 to 28 in copper, TiN and AuAl₂, and in an earlier test by 38 in VN."}, "notes": ["The spectrum is that of independent particles, without local fields or spin–orbit coupling. The free electrons' damping isn't calculated, but taken as 0.1 eV. The transitions between bands are smeared by 0.1 eV, and their lifetimes, which would smooth peaks and dips, are left out.", "A reflectance is a flat surface's at normal incidence, and the colour is that of its mirror reflection in daylight. They and ε are means over polarisations. The film is free-standing and has that mean ε, and the sunlight is AM1.5G. The sphere is far smaller than the wavelength, and a value for a range is a mean over photon energy.", "These are the figures of the magnetic order that is given, and can change much with that order. The plasma energy and colour can be far off if the moments are false.", "The lowest plasmon is taken as the first energy at which ε₁ rises through zero with an ε₂ under 2, or under 5 if that zero is sharp. The strongest peak of energy loss can lie far higher. Over 8 eV ε₁ often grazes zero, so the plasmon can be many eV wide, and another zero could have counted. Its energy hasn't been tested against measurement.", "The remaining notes are on the crystal's structure and ground state.", "r²SCAN can give a metal moments that are too large, or that the real one lacks, and can choose the wrong order."], "structure": {"cell": {"a": 6.581}, "sites": [["Zr", "8c", 0.25, 0.25, 0.25], ["Mn", "4a", 0, 0, 0], ["Ru", "4b", 0.5, 0.5, 0.5]], "relaxed_in": "r²SCAN", "starting_structure": "a calculated one from the Alexandria database"}, "values": {"unscreened_plasma_energy_of_free_electrons_eV": 5.47, "lowest_plasmon_eV": 12.6, "interband_onset_eV": null, "reflectance_percent": {"450 nm": 47, "550 nm": 51, "633 nm": 53, "650 nm": 53}, "permittivity_at_633_nm": {"ε1": 0.38, "ε2": 20}, "interband_ε2": {"0.5 eV": 37, "0.75 eV": 38, "1 eV": 32, "1.25 eV": 22, "1.5 eV": 20, "2 eV": 19, "3 eV": 15, "5 eV": 13}, "colour_CIELAB": {"L*": 77, "a*": 1, "b*": 4, "C*": 4}, "sunlight_absorbed_by_an_opaque_piece_percent": 42, "daylight_through_a_10_nm_film_percent": 25, "absorption_of_a_small_sphere_in_water_um2_per_um3": {"400 to 700 nm": 14, "700 to 1350 nm": 5.9}, "mean_interband_ε2_from_800_to_2500_nm": 29}, "ground_state": {"method": "r²SCAN", "program": "dft", "energy_above_hull_meV_per_atom": 127, "magnetic_order": "ferromagnetic"}, "notes_on_the_results": {"notes": ["The mean ε₁ first rises through zero at 1.54 eV, but with an ε₂ of 21 that is too damped to count as a plasmon. The lowest zero that is sharp, or has little loss, is the plasmon at 12.60 eV.", "The mean ε₂ of the transitions between bands is already over 1 at 0.3 eV, the lowest energy that is looked at, so no onset is given. A clear window, in which it stays under 1 just above the plasmon, is looked for only where the plasmon lies under 5 eV.", "The absorption of a small sphere of it in water has no strong, clear peak between 0.5 and 5 eV, but rises to 40 μm² per μm³ by 5 eV. The sphere's plasmon needs ε₁ near −3.5 and a small ε₂."]}, "run_times": {"this_property": ["r²SCAN single point with independent-particle optics (4 atoms, 14×14×14 k-mesh, 72 bands, k·p interpolation between the k-points, spin-polarised): 1.8 min on 4 vCPUs (Intel Xeon)."]}}